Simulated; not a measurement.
{"formula": "ScMg2Au4Zn", "space_group": "R-3m", "property": "Bader charges", "method": {"name": "r²SCAN, with Bader's analysis of the density", "program": "our DFT code", "known_error": "In our tests on over 100 crystals, our DFT code's and VASP's mean charges of an element differed by 0.01 e in the median, and by about 0.3 e at most, in perchlorates, where our DFT code's match a calculation with all the electrons."}, "notes": ["Sites are numbered by element in the order of the structure's list, and are given only where an element's atoms differ by 0.05 e or more.", "A Bader charge is not an oxidation state: in a salt it's usually smaller, and in an alloy it also counts how the atoms share the space.", "Our own script averages the atoms' charges, and gives any maximum of the density on a bond between two like atoms of a non-metal or metalloid to those atoms.", "Electrons between the atoms, as in an electride, count as an atom's unless the density has a maximum there.", "The values leave out spin–orbit coupling."], "values": {"mean_charges_e": {"Sc": 1.67, "Mg": 1.62, "Au": -1.35, "Zn": 0.5}, "charges_of_unlike_sites_e": {"Au1": -1.23, "Au2": -1.46}, "mean_basin_volumes_Å3": {"Sc": 10.6, "Mg": 5.7, "Au": 26.4, "Zn": 12.9}}, "structure": {"cell": {"a": 4.623, "c": 22.736}, "sites": [["Sc", "3a", 0, 0, 0], ["Mg", "6c", 0, 0, 0.2483], ["Au", "6c", 0, 0, 0.1249], ["Au", "6c", 0, 0, 0.3801], ["Zn", "3b", 0, 0, 0.5]], "relaxed_in": "r²SCAN", "starting_structure": "a calculated one from the Alexandria database"}, "ground_state": {"method": "r²SCAN", "program": "our DFT code", "energy_above_hull_meV_per_atom": 64, "magnetic_order": "none"}, "run_times": {"this_property": ["Our DFT code, r²SCAN single point with Bader charges (8 atoms, 784 k-points): 22 s on 4 vCPUs (AMD EPYC)."]}}